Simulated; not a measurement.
{"material": "amorphous SiO₂/largely crystalline HfO₂ with an oxide layer of 50% Gd and 50% Ta", "family": "dipole layers between amorphous silica and largely crystalline hafnia", "design": {"dopant": "Gd", "codopant": "Ta", "share": 50}, "added_cations_1e14_per_cm2": {"Gd": 3.63, "Ta": 3.63}, "method": "Learned potentials made this structure. NEP89 quenched the two films, and PET-MAD relaxed them, and then, with every mass set to 25 u, melted the middle of the stack at 5000 K, held it at 3200 K for 4.5 ps, cooled it to 1400 K in 9 ps and then to 100 K, and relaxed it. r²SCAN in VASP at 420 eV (PAW, Γ point, dipole correction) then relaxed it for up to 12 steps, towards 0.12 eV/Å. Atoms tagged 0 stayed where the potentials put them, and those tagged 2 moved as one body. A threshold shift is the vacuum step of a blank, which is the same stack with a layer of HfO₂, less this stack's. The learned potential is poor for open 4f shells, so it melted Y in place of Gd, and only the DFT relaxation tells the two apart. There Gd is trivalent, with its 4f electrons held in the core, so their levels are left out of the gap. Our DFT code has no PAW file of Eu, Gd or Yb with 4f in the core, so VASP calculated these cells. The undoped ones are our DFT code's.", "check_against_measurements": "This method missed its check: for six elements, differences between mean shifts were 0.32 V off, where 0.25 was allowed and predicting no change gives 0.44. That supports a large change's direction, and not its size. The other quantities are unchecked. Measured with Gd alone, in other stacks: about −0.35 V from a cap of unknown dose, though +0.11 V without the gate's silicon overlayer (Caraveo-Frescas et al., Applied Physics Letters, 2012).", "limits": "There is no silicon channel, gate metal or fixed charge, and the layer was put at the interface by hand. The potentials have no explicit long-range electrostatics. PET-MAD's energies favour large dipoles more than r²SCAN's do, so it probably exaggerates differences between layers. The slab's free faces can set its gap. The melt's height is fixed by an assumed volume for each oxide, which the added thickness mostly repeats.", "note": "This is one small glass. Its step scatters from glass to glass by 0.6 to 1.2 V, depending on the layer, so only the mean of many is a prediction. A state's shares are of its weight inside VASP's PAW spheres, and another division would give other shares.", "zero_of_the_shifts": "The blank only adds HfO₂ to HfO₂, which should shift nothing, yet its vacuum step lies 0.26 ± 0.05 V from that of the stack with no layer, for an unknown cause. So the zero of these shifts is unsure by about that much, and those from the blank were mostly more negative than the measured ones. This layer's mean shift is negative from the blank and positive from the stack with no layer, so the calculation doesn't show which way it moves a threshold.", "threshold_shift_of_all_cells_V": {"mean": -0.164, "standard_error": 0.07, "cells": 128, "mean_from_the_stack_with_no_layer": 0.1}, "r2SCAN": {"vacuum_step_hafnia_less_silica_eV": -1.472, "slab_gap_eV": 4.531, "highest_filled_state_shares": {"Si": 0.0, "O": 0.93, "Hf": 0.04, "Gd": 0.01, "Ta": 0.02}, "lowest_empty_state_shares": {"Si": 0.0, "O": 0.15, "Hf": 0.73, "Gd": 0.01, "Ta": 0.11}, "threshold_shift_V": -0.36, "largest_force_left_eV_per_angstrom": 0.052, "dopants": {"Gd": {"effective_coordination_number": 4.46, "oxygen_bond_angstrom": 2.25, "share_of_its_oxygens_on_Si": 0.4, "share_of_its_oxygens_on_Hf": 0.27}, "Ta": {"effective_coordination_number": 4.39, "oxygen_bond_angstrom": 1.902, "share_of_its_oxygens_on_Si": 0.39, "share_of_its_oxygens_on_Hf": 0.22}}, "Si_O_Si_bridges": 41, "oxygens_on_one_Si": 14, "O_O_bonds": 0}, "structure_from_the_learned_potentials": {"cell_angstrom": [10.5, 10.5, 30.0], "elements": "Si O O O O Si O Si O O O O O O O O Si O O O O Si Si O Si Si Si Si O O O O O O O O O Si O O O Si Si O O O Si O Si Si Si Si O O Si O O O O O O O Si Si O O Si Si O Si O O Hf O O O Hf O O Hf O Hf Hf Hf O O O Hf Hf Hf O O O O O O O O O O O Hf O Hf Hf O O O Hf Hf O Hf O Hf O O O O O Hf Hf O O O O O Hf O O O O Hf Hf O Hf O O O O O O O Hf Hf O O O O O Gd O O Ta O Gd O Ta Gd Ta Ta O O O O Gd O O O", "tags": "111110011001101000000000011101110111111111001001100110110110101100000001212111111121211212121212122122221121111111212222212221112212211122221222111111111111111111111111", "positions_angstrom": [[1.743, 9.26, 11.426], [5.619, 3.519, 10.882], [0.595, 2.347, 14.45], [2.598, 7.835, 11.274], [4.121, 0.209, 10.539], [8.188, 0.898, 7.027], [1.486, 5.811, 5.378], [3.759, 0.739, 12.021], [9.666, 6.536, 11.357], [5.612, 6.841, 7.374], [10.018, 4.666, 8.637], [8.172, 3.216, 10.191], [5.258, 6.063, 14.97], [2.063, 1.444, 7.998], [8.784, 8.999, 10.557], [3.98, 1.221, 6.049], [5.26, 0.381, 6.62], [0.76, 6.857, 7.693], [5.217, 0.581, 8.221], [10.128, 4.132, 6.131], [8.543, 2.496, 7.354], [6.962, 6.324, 8.173], [1.515, 7.2, 6.287], [6.756, 0.891, 6.215], [4.861, 9.972, 9.329], [2.361, 6.191, 11.292], [9.612, 2.663, 10.774], [8.441, 1.153, 17.239], [9.312, 0.175, 6.053], [3.618, 5.162, 11.48], [10.384, 3.966, 11.384], [9.381, 1.742, 12.108], [3.102, 7.544, 6.501], [0.332, 8.839, 12.088], [3.561, 2.371, 11.997], [2.445, 10.341, 12.444], [6.259, 9.407, 9.947], [4.388, 4.621, 14.825], [1.53, 10.143, 10.079], [10.457, 1.751, 9.661], [6.68, 5.462, 9.526], [4.406, 3.788, 11.912], [1.259, 4.335, 6.091], [4.125, 8.691, 8.636], [1.671, 5.79, 9.891], [7.865, 5.227, 7.308], [2.407, 1.551, 6.368], [8.52, 8.013, 13.061], [8.226, 8.92, 14.379], [0.943, 5.465, 8.514], [9.067, 4.085, 7.386], [7.734, 9.151, 9.338], [9.738, 5.128, 13.798], [0.387, 9.993, 7.917], [9.433, 8.096, 11.729], [8.917, 7.845, 18.677], [1.448, 0.438, 5.672], [7.441, 4.991, 12.045], [1.347, 5.836, 12.5], [7.754, 7.709, 8.606], [7.413, 2.42, 17.301], [8.077, 10.421, 8.372], [7.027, 4.322, 10.648], [10.309, 5.328, 12.281], [0.643, 8.482, 5.734], [5.111, 9.277, 6.296], [0.287, 9.986, 6.294], [4.492, 8.036, 7.179], [2.027, 2.975, 5.634], [0.948, 0.635, 8.918], [1.867, 4.512, 7.594], [2.825, 4.833, 14.744], [8.402, 9.746, 23.084], [0.46, 6.377, 16.594], [4.522, 9.739, 24.57], [3.597, 1.075, 18.809], [10.151, 1.023, 20.467], [6.256, 0.866, 15.588], [5.964, 2.728, 20.817], [2.366, 6.196, 19.151], [6.266, 0.979, 19.031], [4.857, 7.964, 20.505], [0.568, 0.984, 24.181], [2.173, 9.739, 19.317], [7.287, 0.997, 22.8], [8.69, 6.332, 20.875], [4.739, 8.724, 16.207], [5.819, 0.992, 24.194], [7.389, 6.115, 19.096], [3.16, 6.23, 23.089], [3.363, 9.888, 20.954], [1.713, 9.732, 24.608], [6.185, 8.001, 18.79], [4.522, 6.233, 24.571], [3.45, 6.201, 20.892], [1.714, 6.229, 24.608], [8.938, 1.277, 18.858], [6.967, 6.245, 24.622], [1.717, 2.73, 24.607], [0.859, 9.394, 16.699], [4.572, 4.489, 22.606], [0.57, 7.982, 24.185], [4.568, 0.987, 22.608], [0.569, 4.482, 24.184], [2.13, 2.817, 19.078], [0.782, 6.298, 20.717], [4.525, 2.741, 24.563], [6.208, 4.397, 18.945], [7.45, 2.834, 19.369], [10.091, 7.921, 20.476], [3.805, 6.296, 17.472], [4.795, 1.014, 20.52], [3.497, 4.356, 19.038], [10.156, 4.573, 20.465], [9.815, 0.996, 22.597], [3.412, 2.669, 20.937], [9.819, 7.99, 22.601], [4.572, 7.981, 22.612], [9.772, 9.745, 24.555], [5.818, 4.492, 24.196], [8.405, 6.245, 23.089], [3.425, 8.125, 19.125], [7.29, 7.993, 22.804], [6.968, 2.743, 24.616], [6.964, 9.743, 24.613], [8.663, 9.715, 20.759], [4.834, 4.433, 20.515], [5.896, 9.691, 20.728], [2.041, 0.982, 22.792], [9.773, 6.24, 24.562], [8.74, 4.514, 19.029], [8.403, 2.746, 23.085], [3.158, 9.733, 23.091], [1.893, 2.902, 17.019], [7.32, 9.662, 19.192], [1.062, 0.914, 18.801], [9.816, 4.494, 22.6], [2.045, 7.98, 22.799], [7.29, 4.498, 22.805], [2.041, 4.481, 22.794], [8.724, 2.702, 20.978], [9.775, 2.742, 24.557], [5.821, 7.989, 24.198], [3.158, 2.733, 23.086], [8.062, 2.956, 14.37], [0.71, 2.754, 20.585], [0.702, 9.717, 20.702], [5.973, 6.233, 20.61], [1.022, 4.626, 18.9], [1.421, 0.993, 16.18], [4.965, 3.701, 15.977], [9.621, 1.379, 16.178], [5.268, 6.994, 16.671], [3.641, 0.611, 15.752], [7.462, 4.997, 14.089], [0.962, 7.961, 18.828], [5.134, 10.169, 14.906], [0.977, 4.424, 15.534], [10.223, 7.976, 17.069], [9.351, 1.727, 14.025], [7.915, 10.124, 17.311], [6.631, 8.909, 14.507], [4.862, 0.287, 13.112], [8.992, 8.174, 15.618], [5.089, 1.944, 17.066], [8.852, 10.393, 14.127], [5.05, 4.089, 13.398], [6.991, 6.281, 17.072]]}, "structure_after_r2SCAN": {"cell_angstrom": [10.5, 10.5, 30.0], "elements": "Si O O O O Si O Si O O O O O O O O Si O O O O Si Si O Si Si Si Si O O O O O O O O O Si O O O Si Si O O O Si O Si Si Si Si O O Si O O O O O O O Si Si O O Si Si O Si O O Hf O O O Hf O O Hf O Hf Hf Hf O O O Hf Hf Hf O O O O O O O O O O O Hf O Hf Hf O O O Hf Hf O Hf O Hf O O O O O Hf Hf O O O O O Hf O O O O Hf Hf O Hf O O O O O O O Hf Hf O O O O O Gd O O Ta O Gd O Ta Gd Ta Ta O O O O Gd O O O", "tags": "111110011001101000000000011101110111111111001001100110110110101100000001212111111121211212121212122122221121111111212222212221112212211122221222111111111111111111111111", "positions_angstrom": [[1.738, 9.27, 11.43], [5.608, 3.497, 10.837], [0.549, 2.392, 14.306], [2.602, 7.856, 11.274], [4.079, 0.233, 10.492], [8.188, 0.898, 7.027], [1.486, 5.811, 5.378], [3.74, 0.788, 11.965], [9.666, 6.555, 11.294], [5.612, 6.841, 7.374], [10.018, 4.666, 8.637], [8.157, 3.219, 10.115], [5.147, 6.224, 14.813], [2.063, 1.444, 7.998], [8.8, 9.025, 10.534], [3.98, 1.221, 6.049], [5.26, 0.381, 6.62], [0.76, 6.857, 7.693], [5.217, 0.581, 8.221], [10.128, 4.132, 6.131], [8.543, 2.496, 7.354], [6.962, 6.324, 8.173], [1.515, 7.2, 6.287], [6.756, 0.891, 6.215], [4.861, 9.972, 9.329], [2.366, 6.214, 11.272], [9.594, 2.674, 10.709], [8.384, 1.248, 17.129], [9.312, 0.175, 6.053], [3.631, 5.197, 11.43], [10.368, 3.975, 11.326], [9.335, 1.742, 12.02], [3.102, 7.544, 6.501], [0.33, 8.838, 12.096], [3.513, 2.415, 11.943], [2.453, 10.365, 12.432], [6.256, 9.413, 9.955], [4.356, 4.745, 14.709], [1.509, 10.152, 10.088], [10.456, 1.768, 9.615], [6.64, 5.455, 9.5], [4.392, 3.809, 11.85], [1.259, 4.335, 6.091], [4.125, 8.691, 8.636], [1.674, 5.807, 9.878], [7.865, 5.227, 7.308], [2.407, 1.551, 6.368], [8.48, 8.013, 13.001], [8.167, 8.952, 14.293], [0.943, 5.465, 8.514], [9.067, 4.085, 7.386], [7.73, 9.156, 9.334], [9.713, 5.159, 13.729], [0.387, 9.993, 7.917], [9.432, 8.108, 11.697], [8.829, 7.909, 18.55], [1.448, 0.438, 5.672], [7.454, 4.994, 11.972], [1.333, 5.836, 12.458], [7.754, 7.709, 8.606], [7.35, 2.512, 17.183], [8.077, 10.421, 8.372], [7.01, 4.308, 10.596], [10.293, 5.34, 12.212], [0.643, 8.482, 5.734], [5.111, 9.277, 6.296], [0.287, 9.986, 6.294], [4.492, 8.036, 7.179], [2.027, 2.975, 5.634], [0.948, 0.635, 8.918], [1.867, 4.512, 7.594], [2.789, 4.879, 14.611], [8.3, 9.84, 22.909], [0.431, 6.465, 16.516], [4.419, 9.833, 24.395], [3.526, 1.181, 18.66], [10.078, 1.119, 20.323], [6.25, 0.924, 15.514], [5.856, 2.804, 20.651], [2.26, 6.268, 19.012], [6.209, 1.046, 18.907], [4.745, 8.04, 20.346], [0.465, 1.078, 24.006], [2.05, 9.806, 19.18], [7.185, 1.091, 22.626], [8.581, 6.423, 20.728], [4.633, 8.846, 16.123], [5.716, 1.086, 24.019], [7.285, 6.179, 18.949], [3.057, 6.324, 22.915], [3.254, 9.987, 20.791], [1.61, 9.826, 24.433], [6.077, 8.076, 18.641], [4.419, 6.328, 24.396], [3.349, 6.29, 20.737], [1.612, 6.323, 24.434], [8.901, 1.433, 18.723], [6.864, 6.34, 24.447], [1.614, 2.825, 24.432], [0.831, 9.483, 16.659], [4.469, 4.583, 22.431], [0.467, 8.076, 24.01], [4.465, 1.081, 22.434], [0.466, 4.576, 24.009], [2.043, 2.899, 18.969], [0.674, 6.371, 20.573], [4.422, 2.835, 24.388], [6.117, 4.471, 18.811], [7.364, 2.917, 19.238], [9.989, 7.995, 20.342], [3.707, 6.391, 17.328], [4.704, 1.088, 20.358], [3.396, 4.454, 18.9], [10.058, 4.652, 20.315], [9.712, 1.09, 22.422], [3.314, 2.758, 20.776], [9.716, 8.085, 22.426], [4.469, 8.076, 22.437], [9.669, 9.84, 24.38], [5.716, 4.586, 24.021], [8.302, 6.339, 22.915], [3.31, 8.204, 18.993], [7.187, 8.088, 22.629], [6.865, 2.837, 24.441], [6.862, 9.837, 24.438], [8.556, 9.81, 20.603], [4.74, 4.519, 20.357], [5.78, 9.763, 20.572], [1.938, 1.076, 22.618], [9.671, 6.334, 24.388], [8.637, 4.6, 18.896], [8.3, 2.84, 22.91], [3.055, 9.827, 22.916], [1.858, 2.968, 16.908], [7.211, 9.722, 19.065], [0.997, 1.013, 18.717], [9.714, 4.588, 22.425], [1.943, 8.075, 22.625], [7.187, 4.593, 22.63], [1.939, 4.576, 22.62], [8.627, 2.796, 20.832], [9.673, 2.836, 24.382], [5.718, 8.083, 24.024], [3.055, 2.828, 22.911], [8.006, 3.007, 14.264], [0.611, 2.855, 20.459], [0.59, 9.792, 20.559], [5.862, 6.32, 20.446], [0.927, 4.698, 18.765], [1.412, 1.063, 16.011], [4.991, 3.898, 15.888], [9.558, 1.458, 16.059], [5.178, 7.107, 16.549], [3.625, 0.743, 15.584], [7.42, 5.07, 14.037], [0.867, 8.034, 18.736], [5.118, 10.246, 14.802], [0.924, 4.506, 15.423], [10.171, 8.061, 16.981], [9.288, 1.763, 13.938], [7.899, 10.205, 17.236], [6.572, 8.916, 14.449], [4.903, 0.38, 13.002], [8.942, 8.231, 15.533], [5.005, 2.081, 16.936], [8.769, 10.424, 14.026], [5.041, 4.141, 13.324], [6.901, 6.349, 16.941]]}, "run_times": ["melt and quench of 2 cells with the learned potential PET-MAD, 64 runs (168 atoms): 2,312 to 5,656 s each on 4 vCPUs (AMD EPYC, Intel Xeon).", "r²SCAN relaxation in VASP, 128 runs (168 atoms): 1,260 to 5,704 s each on 16 vCPUs (AMD EPYC, Intel Xeon).", "HSE06 single point in VASP, 4 runs (168 atoms): 2,047 to 4,325 s each on 16 vCPUs (AMD EPYC)."]}